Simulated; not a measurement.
{"fragment": "Ti(HI)NI2", "formula": "TiHNI3", "face": "TiN(100)", "about": "Part of a network of reactions for the thermal atomic layer deposition of TiN on itself. The slab was cut from the crystal at rev-vdW-DF2's lattice (a = 4.230 Å), and is 6.4 Å thick, with its lowest 50% of atoms held and N and Ti outermost. In rev-vdW-DF2 it had the lowest surface energy of 6 endings with the film's own formula, of 6 low-index faces that aren't polar, each in its smallest cell. In rev-vdW-DF2's tests of this slab with Cl, CO and an adatom, a finer k-mesh than the energies' moved an energy of adsorption by up to 0.03 eV (1.4%), a wider cell (where the site was the same) by 0.010 eV (0.5%), and more held layers by 0.12 eV (6.2%), where the percentages are of those energies' mean size. Its low work function can bring the program's warning of density in the vacuum, but 7.5 Å more vacuum moved the energies of NH₃, NH₂ and Br by under 0.001 eV (0.1% of their binding). Vibrations are taken on a rigid slab, so by the reduced mass the stretch of a bond to one of its N, other than H's, can be a quarter or more too low.", "method": "Plane-wave PAW DFT. rev-vdW-DF2 made the structures and vibrations, from starts that learned potentials proposed, and r²SCAN+rVV10, optB88-vdW and RPBE are single points on those structures. optB88-vdW is close kin to rev-vdW-DF2, so their agreement shows little, and RPBE has no dispersion, so it binds large fragments too weakly. A star marks what is adsorbed. Each fragment is alone in its cell on a clean face, where a film that grows is crowded and rough. Energies are electronic, with no zero-point energy unless they say so. The slab is Ti48N48, with its lowest 48 atoms held, in a cell of 1.07 nm² by 25 Å, with a dipole correction. Its k-mesh is 2×2 shifted for structures and 3×3 for energies, which are extrapolated from a Gaussian smearing of 0.2 eV. Each energy had a search for lower electronic states. rev-vdW-DF2's also tested for a magnet, and the other methods have spin only where it found one. Free molecules and solids were relaxed in rev-vdW-DF2 too, in cells and meshes of their own, and each method has one cutoff for them and the slab. Atoms count as bonded within 1.22 times the sum of their covalent radii plus 0.1 Å, and hollows of different stacking aren't told apart. Wavenumbers are with the slab held still, so by the reduced mass the stretch of a bond to one of its atoms is too low, by up to about half where that atom is much the lighter.", "search": "The learned potential PET-MAD relaxed 112 starts, which were made by docking it at random sites. It then tried 96 changes to the lowest. Another learned potential relaxed 144 more starts. DFT relaxed 4 of the proposed structures.", "known_errors": ["Against 9 binding energies of H, O and small molecules on Ru, Rh and Ir, derived from measurements, the mean absolute error was 0.33 eV (29% of the mean size) in rev-vdW-DF2, 0.49 (43%) in r²SCAN+rVV10, 0.33 (29%) in optB88-vdW and 0.29 (25%) in RPBE. In rev-vdW-DF2, all of them were too strong. RPBE's error is mostly that of NH₃ and two alkanes, which it binds too weakly or not at all. In rev-vdW-DF2, 7 differences between them of over 0.2 eV (0.61 on average) were 25% off, and 100% had the right sign. So rev-vdW-DF2 missed our pass mark (0.2 eV and 25%, with differences under 50% off and 85% right in sign). Trends between faces are barely tested. No measured case had a halogen, a precursor or a large ligand, or was on Mo or a compound.", "In all 26 whole reactions that were checked against tabulated enthalpies (of metal halides, carbonyls and RuO₄), all four methods put the way from the gaseous precursor to the film too far uphill, by a mean 1.6 to 1.9 eV a molecule (47% to 57% of the mean size). Their spread doesn't show this error, and how it's shared among the steps is unknown.", "A random 75 early fragments were searched again, about three times as hard and from another seed. In rev-vdW-DF2 that found a state over 0.1 eV lower (3% of a mean formation energy) in 6 of them, by at most 0.8 eV. The larger ones among them had had about 50 to 65 starts on PET-MAD, where later ones have 112."], "first_starts_that_became_something_else_on_PET-MAD": {"TiNI3* + H*": 45, "TiNI2* + HI*": 27, "Ti(NH)I3*": 15, "Ti(NH)I2* + I*": 12, "others": 4}, "formation_energy_eV": {"reaction": "Ti(solid) + 3 HI(g) + NH3(g) → Ti(HI)NI2* + 2.5 H2(g)", "rev-vdW-DF2": -5.08, "r²SCAN+rVV10": -5.68, "optB88-vdW": -5.53, "RPBE": -3.21, "range": "2.47 eV, 51% of their mean size (0.60 eV without RPBE)", "signs": "agree"}, "in_rev-vdW-DF2": {"bonded": "Ti to 1 N and 4 Ti; I to 1 Ti (×3); N to 1 Ti", "bonds_to_the_slab_Å": {"Ti1–N(s)": [2.0], "Ti1–Ti(s)": [2.76, 3.11, 3.12, 3.35], "I2–Ti(s)": [3.36], "I4–Ti(s)": [3.0], "I5–Ti(s)": [3.03], "N6–Ti(s)": [1.89]}, "own_bonds_Å": {"I2–H3": 1.65, "Ti1–I4": 2.73, "Ti1–I5": 2.75, "Ti1–N6": 1.72}, "bader_charge_e": -0.7, "bader_charges_e": {"Ti1": 1.59, "I2": 0.06, "H3": -0.07, "I4": -0.58, "I5": -0.56, "N6": -1.14}, "work_function_eV": {"clean": 3.17, "with_it": 4.08}, "d_band_centre_of_the_bonded_atoms_when_clean_eV": 0.79, "largest_move_of_a_slab_atom_Å": 0.32, "wavenumbers_cm-1": "17 32 45 46 54 65 70 77 112 185 233 287 293 305 353 564 840 2050", "poses_and_their_eV_above_it_on_the_structures_mesh": [["Ti to 1 N and 4 Ti; I to 1 Ti (×3); N to 1 Ti", 0.0], ["Ti to 1 N and 4 Ti; I to 1 Ti (×3); N to 1 Ti", 0.16], ["Ti to 1 N and 3 Ti; I to 1 Ti (×2); N to 1 Ti", 0.28]], "structure_Å": "Ti1 0.00 0.00 2.13; I2 -0.10 3.38 3.10; H3 -1.48 4.29 3.02; I4 -2.61 -0.04 2.92; I5 2.46 0.91 2.94; N6 0.34 -1.68 2.03; Ti(s) -0.47 2.45 -0.11; Ti(s) 2.11 0.73 -0.06; Ti(s) -2.21 -0.13 -0.05; Ti(s) 0.38 -1.88 0.15; N(s) -0.05 0.30 0.15"}, "notes_on_the_results": {"doubts": ["It is 0.16 eV higher in rev-vdW-DF2 in the lowest pose found with no bond past the usual limit."]}, "run_times": ["a search for a fragment's poses with the learned potential PET-MAD (102 atoms): 799 s on 16 vCPUs (Intel Xeon).", "relaxations with a learned potential, and not DFT (102 atoms): 11 s on one shared H100.", "rev-vdW-DF2 relaxation of a slab, 5 runs (96 to 102 atoms): 72 to 344 s each on 16 vCPUs (AMD EPYC, Intel Xeon).", "rev-vdW-DF2 single point on a slab, with a search for lower electronic states, 3 runs (96 to 102 atoms): 53 to 627 s each on 16 vCPUs (AMD EPYC, Intel Xeon).", "r²SCAN+rVV10 single point on a slab, with a search for lower electronic states, 2 runs (96 to 102 atoms): 141 to 240 s each on 16 vCPUs (AMD EPYC, Intel Xeon).", "optB88-vdW single point on a slab, with a search for lower electronic states, 2 runs (96 to 102 atoms): 53 to 128 s each on 16 vCPUs (AMD EPYC).", "RPBE single point on a slab, with a search for lower electronic states, 2 runs (96 to 102 atoms): 125 to 130 s each on 16 vCPUs (Intel Xeon).", "rev-vdW-DF2 force constants of an adsorbate by finite differences in the DFT code (102 atoms): 483 s on 16 vCPUs (AMD EPYC)."]}